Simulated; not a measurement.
{"formula": "CuAlSeS", "space_group": "Cc", "property": "elastic stiffness", "method": {"name": "r²SCAN, from the stresses under strains of about 1% with the atoms relaxed, at 0 K", "program": "dft", "known_error": "In our tests of r²SCAN on semiconductors and insulators without moments, the bulk modulus was typically 6% from the measured one (167 crystals), and the shear modulus 4%, mostly too high (57)."}, "notes": ["The constants are the independent ones, in Voigt's notation, with x along a and y in the plane of a and b.", "The first three moduli are a polycrystal's, as Hill's means of Reuss's and Voigt's bounds, and they give the sound speeds and the Debye temperature. The hydrostatic bulk modulus is a single crystal's, in the limit of zero pressure. The minimum conductivity is Cahill's estimate of what vibrations alone would carry in the same solid fully disordered, at high temperature, and isn't the crystal's.", "An elastically stable crystal can still have unstable vibrations.", "The remaining notes are on the crystal's structure and ground state.", "r²SCAN puts Cu's and Ag's filled d levels too high, so such a compound's gap is typically 0.6 to 1.1 eV too narrow, and can close."], "structure": {"cell": {"a": 7.699, "b": 7.698, "c": 6.584, "beta": 125.29}, "sites": [["Cu", "4a", 0, 0.1403, 0], ["Al", "4a", 0.0209, 0.3812, 0.5003], ["Se", "4a", 0.1401, 0.1245, 0.7501], ["S", "4a", 0.1361, 0.3801, 0.2506]], "relaxed_in": "r²SCAN", "starting_structure": "a calculated one from the Open Quantum Materials Database"}, "values": {"bulk_modulus_GPa": 79.6, "shear_modulus_GPa": 34.8, "young_modulus_GPa": 91.1, "poisson_ratio": 0.31, "elastically_stable": true, "elastic_constants_GPa": {"C11": 131, "C12": 38.8, "C13": 66.4, "C22": 131, "C23": 66.6, "C33": 111, "C44": 48.4, "C55": 48.4, "C66": 22.6, "C15": -0.9, "C25": 1.9, "C35": 0.3, "C46": 0.3}, "density_g_per_cm3": 4.2, "hydrostatic_bulk_modulus_GPa": 79.5, "bulk_modulus_bounds_GPa": [79.5, 79.6], "shear_modulus_bounds_GPa": [32.3, 37.3], "universal_anisotropy_index": 0.78, "bulk_over_shear_modulus": 2.29, "young_moduli_along_x_y_z_GPa": [91.5, 90.9, 58.9], "linear_compressibilities_along_x_y_z_per_TPa": [4.44, 4.45, 3.68], "longitudinal_sound_speed_km_per_s": 5.47, "transverse_sound_speed_km_per_s": 2.88, "mean_sound_speed_km_per_s": 3.22, "debye_temperature_K": 353, "minimum_lattice_thermal_conductivity_W_per_m_K": 0.85}, "ground_state": {"method": "r²SCAN", "program": "dft", "energy_above_hull_meV_per_atom": 5, "magnetic_order": "none"}, "run_times": {"this_property": ["r²SCAN relaxation in a fixed cell for the elastic constants, 9 runs (8 atoms, 128 k-points): from 9 s (1 step) to 22 s (4 steps) on 16 vCPUs (AMD EPYC), summing to 2.4 min."]}}